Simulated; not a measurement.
{"fragment": "AlFI2", "formula": "AlFI2", "face": "RhAl(110)", "about": "Part of a network of reactions for the thermal atomic layer deposition of RhAl on itself. The slab was cut from the crystal at rev-vdW-DF2's lattice (a = 2.990 Å), and is 6.4 Å thick, with its lowest 50% of atoms held and Al and Rh outermost. In rev-vdW-DF2 it had the lowest surface energy of 8 endings of 5 low-index faces that aren't polar, each in its smallest cell, at chemical potentials midway between those of the film's equilibria with its two neighbouring solids. In rev-vdW-DF2's tests of this slab with Cl, CO and an adatom, a finer k-mesh than the energies' moved an energy of adsorption by up to 0.04 eV (2.3%), a wider cell (where the site was the same) by 0.009 eV (0.5%), and more held layers by 0.06 eV (3.7%), where the percentages are of those energies' mean size.", "method": "Plane-wave PAW DFT. rev-vdW-DF2 made the structures and vibrations, from starts that learned potentials proposed, and r²SCAN+rVV10, optB88-vdW and RPBE are single points on those structures. optB88-vdW is close kin to rev-vdW-DF2, so their agreement shows little, and RPBE has no dispersion, so it binds large fragments too weakly. A star marks what is adsorbed. Each fragment is alone in its cell on a clean face, where a film that grows is crowded and rough. Energies are electronic, with no zero-point energy unless they say so. The slab is Al32Rh32, with its lowest 32 atoms held, in a cell of 1.01 nm² by 22.5 Å, with a dipole correction. Its k-mesh is 2×2 shifted for structures and 3×3 for energies, which are extrapolated from a Gaussian smearing of 0.2 eV. Each energy had a search for lower electronic states. rev-vdW-DF2's also tested for a magnet, and the other methods have spin only where it found one. Free molecules and solids were relaxed in rev-vdW-DF2 too, in cells and meshes of their own, and each method has one cutoff for them and the slab. Atoms count as bonded within 1.22 times the sum of their covalent radii plus 0.1 Å, and hollows of different stacking aren't told apart. Wavenumbers are with the slab held still, so by the reduced mass the stretch of a bond to one of its atoms is too low, by up to about half where that atom is much the lighter.", "search": "The learned potential PET-MAD relaxed 112 starts, which were made by docking it at random sites. It then tried 64 changes to the lowest. Another learned potential relaxed 144 more starts. DFT relaxed 3 of the proposed structures.", "known_errors": ["Against 9 binding energies of H, O and small molecules on Ru, Rh and Ir, derived from measurements, the mean absolute error was 0.33 eV (29% of the mean size) in rev-vdW-DF2, 0.49 (43%) in r²SCAN+rVV10, 0.33 (29%) in optB88-vdW and 0.29 (25%) in RPBE. In rev-vdW-DF2, all of them were too strong. RPBE's error is mostly that of NH₃ and two alkanes, which it binds too weakly or not at all. In rev-vdW-DF2, 7 differences between them of over 0.2 eV (0.61 on average) were 25% off, and 100% had the right sign. So rev-vdW-DF2 missed our pass mark (0.2 eV and 25%, with differences under 50% off and 85% right in sign). Trends between faces are barely tested. No measured case had a halogen, a precursor or a large ligand, or was on Mo or a compound.", "In all 26 whole reactions that were checked against tabulated enthalpies (of metal halides, carbonyls and RuO₄), all four methods put the way from the gaseous precursor to the film too far uphill, by a mean 1.6 to 1.9 eV a molecule (47% to 57% of the mean size). Their spread doesn't show this error, and how it's shared among the steps is unknown.", "A random 75 early fragments were searched again, about three times as hard and from another seed. In rev-vdW-DF2 that found a state over 0.1 eV lower (3% of a mean formation energy) in 6 of them, by at most 0.8 eV. The larger ones among them had had about 50 to 65 starts on PET-MAD, where later ones have 112."], "first_starts_that_became_something_else_on_PET-MAD": {"AlFI* + I*": 58, "AlF* + 2 I*": 36}, "adsorption_energy_eV": {"reaction": "AlFI2(g) → AlFI2*", "rev-vdW-DF2": -3.14, "r²SCAN+rVV10": -3.48, "optB88-vdW": -3.0, "RPBE": -1.86, "range": "1.62 eV, 56% of their mean size (0.48 eV without RPBE)", "signs": "agree"}, "formation_energy_eV": {"reaction": "Al(solid) + HF(g) + 2 HI(g) → AlFI2* + 1.5 H2(g)", "rev-vdW-DF2": -6.18, "r²SCAN+rVV10": -6.63, "optB88-vdW": -6.31, "RPBE": -4.82, "range": "1.81 eV, 30% of their mean size (0.45 eV without RPBE)", "signs": "agree"}, "desorption": {"about": "Whole, by detailed balance with an ideal gas, assuming that every collision sticks with no barrier, on 15 sites a nm². It may react sooner. The adsorbate's atoms vibrate harmonically on a rigid slab, with imaginary modes and those under 50 cm⁻¹ raised to that, which understates the entropy of what is loosely bound.", "°C": [200, 300, 400], "rev-vdW-DF2_zero_point_change_on_adsorbing_eV": 0.01, "free_energy_of_adsorption_at_10_Pa_eV": {"rev-vdW-DF2": [-1.82, -1.56, -1.31], "r²SCAN+rVV10": [-2.16, -1.9, -1.65], "optB88-vdW": [-1.68, -1.42, -1.16], "RPBE": [-0.54, -0.28, -0.02]}, "log10_rate_constant_per_s": {"rev-vdW-DF2": [-15.8, -10.1, -6.2], "r²SCAN+rVV10": [-19.4, -13.1, -8.7], "optB88-vdW": [-14.2, -8.8, -5.1], "RPBE": [-2.1, 1.2, 3.4], "range": [17.3, 14.3, 12.1], "range_without_RPBE": [5.2, 4.3, 3.6]}}, "in_rev-vdW-DF2": {"bonded": "Al to 2 Al and 2 Rh; I to 1 Al and 2 Rh (×2)", "bonds_to_the_slab_Å": {"Al1–Rh(s)": [2.42, 2.42], "Al1–Al(s)": [2.88, 2.98], "I3–Rh(s)": [2.74, 3.03], "I3–Al(s)": [2.94], "I4–Rh(s)": [2.74, 3.03], "I4–Al(s)": [2.94]}, "own_bonds_Å": {"Al1–F2": 1.66}, "bader_charge_e": 0.34, "bader_charges_e": {"Al1": 1.85, "F2": -0.88, "I3": -0.32, "I4": -0.32}, "work_function_eV": {"clean": 5.05, "with_it": 5.16}, "d_band_centre_of_the_bonded_atoms_when_clean_eV": -1.61, "largest_move_of_a_slab_atom_Å": 0.16, "wavenumbers_cm-1": "30 31 45 49 60 100 110 126 158 196 232 821", "poses_and_their_eV_above_it_on_the_structures_mesh": [["Al to 2 Al and 2 Rh; I to 1 Al and 2 Rh (×2)", 0.0], ["Al to 1 Rh; I to 1 Rh (×2)", 0.54]], "structure_Å": "Al1 0.00 0.00 1.89; F2 -0.02 0.01 3.55; I3 2.34 2.41 2.32; I4 -1.50 -3.01 2.32; Al(s) -1.73 1.22 -0.05; Al(s) 1.85 -1.31 -0.05; Rh(s) 0.90 1.16 -0.04; Rh(s) -0.79 -1.24 -0.03; Al(s) 3.59 1.13 0.00; Rh(s) 2.57 3.58 -0.15; Al(s) 0.13 -3.77 0.00; Rh(s) -2.52 -3.62 -0.15"}, "doubts": ["Some of these results are doubtful; see the notes after them."], "notes_on_the_results": {"doubts": ["It is 0.54 eV higher in rev-vdW-DF2 in the lowest pose found with no bond past the usual limit.", "In DFT 1 of its 3 starts didn't stay whole, and the lowest of those became AlFI* + I*, so this minimum may be a high and short-lived one, whose energy is no guide to how strongly the face binds it."]}, "run_times": ["a search for a fragment's poses with the learned potential PET-MAD (68 atoms): 443 s on 16 vCPUs (Intel Xeon).", "relaxations with a learned potential, and not DFT (68 atoms): 39 s on one shared H100.", "rev-vdW-DF2 relaxation of a slab, 4 runs (64 to 68 atoms): 21 to 59 s each on 16 vCPUs (AMD EPYC).", "rev-vdW-DF2 single point on a slab, with a search for lower electronic states, 3 runs (64 to 68 atoms): 12 to 168 s each on 16 vCPUs (AMD EPYC).", "r²SCAN+rVV10 single point on a slab, with a search for lower electronic states, 2 runs (64 to 68 atoms): 55 to 112 s each on 16 vCPUs (AMD EPYC, Intel Xeon).", "optB88-vdW single point on a slab, with a search for lower electronic states, 2 runs (64 to 68 atoms): 19 to 30 s each on 16 vCPUs (AMD EPYC).", "RPBE single point on a slab, with a search for lower electronic states, 2 runs (64 to 68 atoms): 16 to 65 s each on 16 vCPUs (AMD EPYC, Intel Xeon).", "rev-vdW-DF2 force constants of an adsorbate by finite differences in the DFT code (68 atoms): 218 s on 16 vCPUs (AMD EPYC)."]}